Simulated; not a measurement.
{"formula": "CoSbS3", "space_group": "Pnma", "property": "point defect", "of": {"defect": "Cl on S's site", "site": ["S", "4c", 0.1831, 0.25, 0.4925]}, "method": {"name": "HSE06 supercell at one k-point, with the atoms held where r²SCAN left them after a search in PBEsol, and corrected for its size", "program": "VASP 6.6.1, with our DFT code for the band gap and the permittivities, and pydefect 0.10.1 for the correction"}, "notes": ["Charges from +1 to −1 were calculated, in a supercell of 80 atoms whose images lie 11.1 Å apart. There, at one mean-value k-point, away from Γ, VASP relaxed twelve defect structures with PBEsol, and then, with r²SCAN, the best at each charge that the defect held. A relaxation stops, often at its first step in the second functional, once it is predicted to gain under 4 meV more in the first or 8 meV in the second, and that gain is counted. One that runs out of steps may have up to 50 meV left. The size correction (after Kumagai and Oba) uses a static permittivity of 19 to 62 by axis. Of three sites it is on the one that is lowest at a charge of +1, by 0.19 and 0.28 eV in PBEsol. Its other charges were started only there, and on another site its levels may differ.", "Only the nearest neighbours are listed, so longer bonds may be left out.", "HSE06 may make the gap of a non-magnetic compound of Co far too wide, as it does pyrite's by over 1 eV, so levels may lie nearer one edge or both than is given."], "caution": "Some of these results are doubtful; see the notes after them.", "values": {"host_band_gap_eV": 1.05, "stable_charges": [1, 0], "transition_levels": [{"charges": "+1/0", "above_valence_band_eV": 0.82, "below_conduction_band_eV": 0.23}]}, "structure": {"cell": {"a": 8.502, "b": 3.537, "c": 12.551}, "sites": [["Co", "4c", 0.1565, 0.25, 0.0463], ["Sb", "4c", 0.0191, 0.25, 0.6653], ["S", "4c", 0.1831, 0.25, 0.4925], ["S", "4c", 0.2813, 0.25, 0.2067], ["S", "4c", 0.4991, 0.25, 0.5969]], "relaxed_in": "r²SCAN", "starting_structure": "a calculated one from the Alexandria database"}, "ground_state": {"method": "r²SCAN", "program": "our DFT code", "energy_above_hull_meV_per_atom": 36, "magnetic_order": "none"}, "notes_on_the_results": {"notes": ["VASP then ran HSE06 on two of the defect's structures and on the perfect cell, with the atoms held. Those are the states that were stable in r²SCAN or might become so, and the hybrid hasn't tested any other charge. The valence-band top is the perfect cell's highest level, moved by r²SCAN's step from its k-point to the true top, and the gap of 1.1 eV is HSE06's by our DFT code. These values leave out spin–orbit coupling, which hardly changes the ground state's gap.", "As the Fermi level rises through the gap, the defect's charge goes from +1 to 0. (+1/0) lies 0.82 eV above the valence-band top and 0.23 eV below the conduction-band bottom. No negative state was found to be stable in the gap.", "Counting from the valence-band top, the study from r²SCAN's energies, in the same gap, has (+1/0) shallow, about 0.013 eV from the conduction-band bottom by a hydrogen-like model.", "At a charge of +1, it has 2 Co at 2.39 Å, where S had 2 Co at 2.33 Å and 1 Sb at 2.58 Å (of which 1 Sb is now 3.08 Å away). At a charge of 0, with one unpaired electron and 48% of the atoms' spin on one Co, it has 2 Co at 2.40 Å, where S had 2 Co at 2.33 Å and 1 Sb at 2.58 Å (of which 1 Sb is now 3.14 Å away).", "At a charge of 0, HSE06 leaves a force of 0.9 eV/Å, net of any in the perfect cell, on an atom, so that state might gain up to some tenths of an eV by relaxing.", "At a charge of −1 the extra electrons spread widely from each of the search's usual starting structures that settled in PBEsol, whose conduction band lies too low. So four distorted starting structures were relaxed again at a k-point where that band lies 0.28 eV higher. None gave a settled structure with those electrons localised in the gap. A DX centre isn't ruled out.", "The remaining notes are on the crystal's structure and ground state.", "In r²SCAN, a gap as narrow as this crystal's is often half the real one, or less."], "on_the_method": {"known_error": "Twenty donors' levels were 0.13 eV from measured ones on average, but the eight deeper than 0.1 eV were 0.3 off and the worst 1.2."}}, "run_times": {"this_property": ["Our DFT code, r²SCAN single point (20 atoms, 32 k-points): 16 s on 4 vCPUs (Intel Xeon).", "Our DFT code, r²SCAN single point (20 atoms, 165 k-points): 17 s on 16 vCPUs (Intel Xeon).", "Our DFT code, HSE06 single point with band energies (20 atoms, 48 k-points, bands at 5 k-points): 94 s on 32 vCPUs (AMD EPYC).", "Our DFT code, r²SCAN single point with band energies (20 atoms, 64 k-points, bands at 4 k-points): 33 s on 4 vCPUs (Intel Xeon).", "Our DFT code, r²SCAN DFPT Γ-point phonons, permittivity and Born charges with their ground state (20 atoms, 60 k-points, further k-points of its own for the field's response): 5.7 min on 16 vCPUs (Intel Xeon).", "Our DFT code, r²SCAN DFPT Γ-point phonons with their ground state (20 atoms, 240 k-points): 4.7 min on 16 vCPUs (Intel Xeon).", "pydefect, finite-size charge corrections, 12 runs: 2 to 4 s each on 4 vCPUs, summing to 33 s.", "Its runs, timed or not, include those on the perfect crystal, and the semilocal search for the defect's structures."]}}